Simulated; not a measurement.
{"formula": "Y2Ge2Bi", "space_group": "P4/mbm", "property": "plasma frequency and Fermi velocity", "method": {"name": "r²SCAN", "program": "The DFT code and BoltzTraP2 26.3.1", "known_error": "In our tests on 28 metals, its plasma frequencies missed the measured ones by 13% in the median and were mostly too high, most of all in the magnets Fe and FeSn, at 1.7 and 2.6 times the measured."}, "notes": ["BoltzTraP2 interpolated the bands from 1440 irreducible k-points. The sums over the Fermi surface are at 300 K, without spin–orbit coupling. The plasma frequency is Drude's, unscreened. All electrons are taken to have one mean free path λ, which isn't calculated. Correlations that make electrons heavier are left out."], "values": {"plasma_frequency_eV": 3.74, "rms_fermi_velocity_1e5_m_per_s": 5.31, "resistivity_times_mean_free_path_1e-16_ohm_m2": 20.1, "lowest_plasma_frequency_eV": 3.32, "highest_plasma_frequency_eV": 4.47, "resistivity_times_mean_free_path_along_best_axis_1e-16_ohm_m2": 16.0, "resistivity_times_mean_free_path_along_worst_axis_1e-16_ohm_m2": 23.0}, "structure": {"cell": {"a": 7.703, "c": 4.092}, "sites": [["Y", "4g", 0.1801, 0.6801, 0], ["Ge", "4h", 0.3849, 0.8849, 0.5], ["Bi", "2b", 0, 0, 0.5]], "relaxed_in": "r²SCAN", "starting_structure": "a calculated one from the Alexandria database"}, "ground_state": {"method": "r²SCAN", "program": "dft", "energy_above_hull_meV_per_atom": 133, "magnetic_order": "none"}, "notes_on_the_results": {"notes": ["The plasma frequency is 3.32 eV in the ab plane and 4.47 along c, with a root mean square of 3.74. On their own k-mesh, these sums have 0.46 states per eV and atom at the Fermi level.", "The resistivity times λ is 23.0 × 10⁻¹⁶ Ω m² in the ab plane and 16.0 along c, with a harmonic mean of 20.1."]}, "run_times": {"this_property": ["r²SCAN single point with band energies (10 atoms, 180 k-points, bands at 42 k-points): 16 s on 4 vCPUs (AMD EPYC).", "r²SCAN single point with band energies, 8 runs (10 atoms, 180 k-points): from 7 s (bands at 96 k-points) to 46 s (bands at 1,440 k-points) on 16 vCPUs, summing to 2.2 min.", "BoltzTraP2, band interpolation and Boltzmann transport, 5 runs (10 atoms, 6 bands): from 4 s (42 irreducible k-points) to 15 s (1,440 irreducible k-points) on 4 vCPUs (Intel Xeon), summing to 33 s.", "Together these used 38 vCPU-minutes."]}}